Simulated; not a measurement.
{"guest": "Pd", "face": "C54-TiSi₂(111)", "about": "Pd in place of Si, from the face inwards. That bears on whether it gathers at the face of a growing film of TiSi2, or is buried in it. The face was cut from the crystal with a = 4.81, b = 8.27, c = 8.54 Å, with Si outermost.", "method": "Plane-wave PAW DFT in VASP 6.6.1, with its usual datasets at 450 eV. rev-vdW-DF2 made the structures, from the proposals of the learned potential PET-MAD. RPBE, BEEF-vdW and r²SCAN+rVV10 are single points on those, with all lengths scaled to each one's own lattice. The face is an ideal one, in a small cell with no other defect, and energies are electronic unless they say otherwise. The slab is Ti18Si36, 10.6 Å thick with its lowest 15 atoms held, in a cell of 0.68 nm² by 24.4 Å. Its k-mesh is 3×2 shifted for structures and 5×4 shifted for energies, which are extrapolated from a Gaussian smearing of 0.2 eV, and have a dipole correction. The slab's runs have no spin, and each state was tested for a magnet from one start in rev-vdW-DF2. As the clean slab relaxed, an atom moved by 1.07 Å from the ideal cut. Against rev-vdW-DF2's, lengths are +0.7% in RPBE, -0.1% in BEEF-vdW, -0.4% in r²SCAN+rVV10. The guest is counted from solid Pd, and the atom that it replaces from solid Si, which needn't be in equilibrium with this compound.", "search": "One Si atom was replaced in each of 4 of its planes. At each site, PET-MAD relaxed 32 starts up to 1.5 Å off the site, and DFT the lowest one or two that stayed within 2.4 Å of it and left the other atoms on theirs. Any structure in which whole planes of the film had slid was set aside, even if lower, since these values are for the unfaulted film. The guest may be lower between the atoms, on top of the face, or where a neighbour has filled the site, none of which is sought here, and nor is any barrier.", "known_errors": ["Our check against measurements, mostly quoted ones, had only lone atoms in pure metals, with no halogen and only two on a lattice site. It added the interstitials' zero-point energies. For the deepest H's energy against the enthalpy of solution in the bulk, in 14 cases (H), rev-vdW-DF2 was off by a mean 0.11 eV (24% of their mean size), and by 21% in the changes between them, which met our mark. The first figure is 42% in RPBE, 52% in BEEF-vdW and 23% in r²SCAN+rVV10. For the face's state against the deepest, beside the enthalpy of segregation, in 15 cases (C, S, Si and H), rev-vdW-DF2 was off by a mean 0.29 eV (23% of their mean size), and by 56% in the changes between them, which missed our mark. The first figure is 25% in RPBE, 25% in BEEF-vdW and 30% in r²SCAN+rVV10. Those on a lattice site were off by 0.70 eV (50%) and 0.75 eV (79%), against measurements that we had marked beforehand as weak.", "In random samples, the differences between a case's states and tops moved by a mean 0.01 eV (1% of their mean size) and at most 0.10 eV, in 174 cases, with two more k-points each way in rev-vdW-DF2. Lone atoms' formation energies then moved by a mean 0.01 eV (1% of their mean size) and at most 0.14 eV, in 171 cases. The Bader charges' grid wasn't tested.", "Our DFT code, a second code with its own datasets, differed on the energies between states and tops by a mean 0.02 eV (1% of their mean size) and at most 0.14 eV, in 122 cases, and in r²SCAN+rVV10 by a mean 0.02 eV (1% of their mean size) and at most 0.15 eV, in 122 cases. It didn't repeat the formation energies.", "On lattice sites, a larger slab moved those differences in rev-vdW-DF2 by a mean 0.11 eV (13% of their mean size) and at most 0.53 eV, in 18 cases, and the formation energies by a mean 0.09 eV (5% of their mean size) and at most 0.59 eV, in 20 cases.", "Between the atoms, a larger slab moved those differences in rev-vdW-DF2 by a mean 0.08 eV (4% of their mean size) and at most 0.37 eV, in 9 cases, and the formation energies by a mean 0.05 eV (4% of their mean size) and at most 0.20 eV, in 9 cases.", "With three times the starts, on the same potential, 1 of 119 states and 1 of 15 tops were new or over 0.05 eV lower."], "sites": [{"site_under_the_outermost_atoms_Å": 0.0, "the_guest_lies": "in the site", "formation_energy_eV": {"rev-vdW-DF2": 0.41, "RPBE": 0.2, "BEEF-vdW": 0.25, "r²SCAN+rVV10": 0.49, "range": "0.29 eV, 86% of their mean size", "signs": "agree"}, "energy_over_that_at_4.4_Å_eV": {"rev-vdW-DF2": -0.29, "RPBE": -0.44, "BEEF-vdW": -0.58, "r²SCAN+rVV10": -0.25, "range": "0.33 eV, 85% of their mean size", "signs": "agree"}, "in_rev-vdW-DF2": {"move_off_the_site_Å": 0.16, "height_over_the_clean_face's_outermost_atoms_Å": 0.15, "nearest_neighbours_Å": {"Si": [2.41, 2.43], "Ti": [2.63, 2.72]}, "bader_charge_e": -0.76, "largest_move_of_a_film_atom_Å": 0.09, "it_and_its_neighbours_Å": "Pd 0.00 0.00 0.15; Si 0.19 2.30 -0.54; Si 0.04 0.19 -2.27; Ti 1.60 -1.73 -1.01; Ti -2.14 1.25 -0.97"}}, {"site_under_the_outermost_atoms_Å": 0.6, "the_guest_lies": "in the site", "formation_energy_eV": {"rev-vdW-DF2": 0.52, "RPBE": 0.31, "BEEF-vdW": 0.36, "r²SCAN+rVV10": 0.57, "range": "0.26 eV, 59% of their mean size", "signs": "agree"}, "energy_over_that_at_4.4_Å_eV": {"rev-vdW-DF2": -0.18, "RPBE": -0.33, "BEEF-vdW": -0.47, "r²SCAN+rVV10": -0.17, "range": "0.30 eV, 104% of their mean size", "signs": "agree"}, "in_rev-vdW-DF2": {"move_off_the_site_Å": 0.78, "height_over_the_clean_face's_outermost_atoms_Å": 0.1, "nearest_neighbours_Å": {"Si": [2.41], "Ti": [2.56, 2.78, 2.82]}, "bader_charge_e": -0.72, "largest_move_of_a_film_atom_Å": 0.32, "it_and_its_neighbours_Å": "Pd 0.00 0.00 0.10; Si 0.11 -2.40 -0.04; Ti 1.69 1.57 -1.02; Ti -2.16 -1.38 -0.97; Ti -1.43 1.53 -1.79"}}, {"site_under_the_outermost_atoms_Å": 3.1, "the_guest_lies": "in the site", "formation_energy_eV": {"rev-vdW-DF2": 0.43, "RPBE": 0.37, "BEEF-vdW": 0.54, "r²SCAN+rVV10": 0.42, "range": "0.17 eV, 39% of their mean size", "signs": "agree"}, "energy_over_that_at_4.4_Å_eV": {"rev-vdW-DF2": -0.28, "RPBE": -0.28, "BEEF-vdW": -0.29, "r²SCAN+rVV10": -0.32, "range": "0.04 eV, 14% of their mean size", "signs": "agree"}, "in_rev-vdW-DF2": {"move_off_the_site_Å": 0.05, "height_over_the_clean_face's_outermost_atoms_Å": -3.07, "nearest_neighbours_Å": {"Si": [2.52, 2.53, 2.57, 2.59, 2.76], "Ti": [2.69, 2.7, 2.82, 2.85, 2.92]}, "bader_charge_e": -0.92, "largest_move_of_a_film_atom_Å": 0.18, "it_and_its_neighbours_Å": "Pd 0.00 0.00 -3.07; Si -2.28 -1.02 -3.41; Si -0.66 -0.81 -0.77; Si 1.66 1.94 -3.36; Si -1.40 1.79 -4.32; Ti 0.94 1.15 -0.83; Ti -0.08 -2.11 -4.75; Si 2.21 -1.07 -4.34; Ti 0.80 0.89 -5.63; Ti -2.27 1.02 -1.68; Ti 1.58 -2.01 -1.67"}}, {"site_under_the_outermost_atoms_Å": 4.4, "the_guest_lies": "in the site", "formation_energy_eV": {"rev-vdW-DF2": 0.7, "RPBE": 0.64, "BEEF-vdW": 0.83, "r²SCAN+rVV10": 0.74, "range": "0.19 eV, 26% of their mean size", "signs": "agree"}, "in_rev-vdW-DF2": {"move_off_the_site_Å": 0.29, "height_over_the_clean_face's_outermost_atoms_Å": -4.14, "nearest_neighbours_Å": {"Si": [2.41, 2.51, 2.54, 2.64, 2.85], "Ti": [2.62, 2.8, 2.82, 2.85, 2.97]}, "bader_charge_e": -0.97, "largest_move_of_a_film_atom_Å": 0.24, "it_and_its_neighbours_Å": "Pd 0.00 0.00 -4.14; Si 0.88 1.31 -2.32; Si 1.52 -1.70 -3.08; Si -0.10 -1.77 -5.96; Ti -2.42 -0.81 -4.73; Si -2.11 1.21 -3.12; Ti 1.62 2.23 -4.66; Ti -0.72 -0.74 -1.52; Ti 2.30 -0.83 -5.60; Si -0.77 -2.65 -3.44; Ti -1.47 2.14 -5.60"}}], "doubts": ["Some of these results are doubtful; see the notes after them."], "notes_on_the_results": {"doubts": ["The state at 0.0 Å isn't the lowest that was found. A structure with the guest over 2.4 Å from the site lies 0.41 eV lower, in rev-vdW-DF2 on the structures' mesh, and such structures weren't sought for themselves.", "The state at 0.6 Å isn't the lowest that was found. A structure with one of the film's atoms moved by over 1.5 Å lies 0.63 eV lower, in rev-vdW-DF2 on the structures' mesh, and such structures weren't sought for themselves."]}, "run_times": ["rev-vdW-DF2 single points on a crystal at several volumes in VASP, 3 runs (1 to 6 atoms): 374 to 784 s each on 16 vCPUs (AMD EPYC).", "RPBE single points on a crystal at several volumes in VASP, 3 runs (1 to 6 atoms): 23 to 281 s each on 16 vCPUs (AMD EPYC).", "BEEF-vdW single points on a crystal at several volumes in VASP, 3 runs (1 to 6 atoms): 225 to 917 s each on 16 vCPUs (AMD EPYC, Intel Xeon).", "r²SCAN+rVV10 single points on a crystal at several volumes in VASP, 3 runs (1 to 6 atoms): 84 to 1,004 s each on 16 vCPUs (AMD EPYC).", "a search with the learned potential PET-MAD, 5 runs (54 atoms): 55 to 62 s each on 16 vCPUs (AMD EPYC).", "rev-vdW-DF2 relaxation of a slab in VASP, with the learned potential PET-MAD choosing the steps, 9 runs (54 atoms): 353 to 732 s each on 16 vCPUs (AMD EPYC, Intel Xeon).", "rev-vdW-DF2 single point on a slab in VASP, with Bader's charges by critic2, 6 runs (54 atoms): 523 to 798 s each on 16 vCPUs (AMD EPYC, Intel Xeon).", "RPBE, BEEF-vdW and r²SCAN+rVV10 single points on a slab in VASP, 5 runs (54 atoms): 1,650 to 2,719 s each on 16 vCPUs (AMD EPYC, Intel Xeon).", "rev-vdW-DF2 test for spin in VASP, 5 runs (54 atoms): 674 to 2,365 s each on 16 vCPUs (AMD EPYC, Intel Xeon)."]}